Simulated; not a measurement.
{"formula": "KNiFe2Cl8", "space_group": "C2/m", "property": "band gap", "method": {"name": "HSE06, without phonons or spin–orbit coupling", "program": "The DFT code, with its own PAW data", "known_error": "In our tests on 44 magnetic insulators of 3d metals, HSE06 missed the measured gap, mostly an edge of absorption, by 0.7 eV on average, and was usually too wide."}, "notes": ["HSE06 can hold up moments and open a false gap in a compound that is really a metal, as many with one d electron or a mixed valence are.", "The remaining notes are on the crystal's structure and ground state.", "r²SCAN+U+rVV10 can choose the wrong magnetic order, or give one to a crystal that really has none."], "caution": "The crystal's structure or ground state is in some doubt; see the notes after the results.", "structure": {"cell": {"a": 10.027, "b": 6.952, "c": 8.737, "beta": 98.14}, "sites": [["K", "2a", 0, 0, 0], ["Ni", "2c", 0, 0, 0.5], ["Fe", "4i", 0.3873, 0, 0.7131], ["Cl", "4i", 0.2361, 0, 0.4947], ["Cl", "4i", 0.3126, 0, 0.94], ["Cl", "8j", 0.0274, 0.2419, 0.7012]], "relaxed_in": "r²SCAN+U+rVV10 (U = 2.4 eV on Ni and 2.5 eV on Fe)", "starting_structure": "a calculated one from the Alexandria database"}, "values": {"band_gap_eV": 0.55, "gap_type": null, "least_direct_gap_eV": null, "sizes_of_the_largest_moments_within_atomic_spheres_μB": {"Fe": 4.05, "Ni": 1.66, "Cl": 0.19}}, "ground_state": {"method": "r²SCAN+U+rVV10", "program": "dft", "energy_above_hull_meV_per_atom": 95, "band_gap_eV": 0.0, "magnetic_order": "ferrimagnetic", "kind_of_order_is_decided_in_this_method": false}, "notes_on_the_results": {"notes": ["By itself the majority spin has a gap of 3.59 eV, and the minority spin one of 0.55.", "The band edges were sought over the whole zone, but the least direct gap wasn't.", "HSE06's state is the lowest that the DFT code found in a search among other orbitals, spin states and valences, in the ground state's cell and magnetic order.", "It lies 7.4 meV per atom below the state that HSE06 reaches without a search, which has no gap.", "Atoms of Fe whose moments are alike in size in r²SCAN+U+rVV10, at about 3.69 μB, have from 3.52 to 4.05 μB in it.", "Its electrons have less symmetry than the structure, which wasn't relaxed in that state.", "A distortion would probably widen the gap.", "The search can miss a lower state, and doesn't try orders of the charges or orbitals that need a larger cell.", "The gap is from a k-mesh of 48 points, and changes by under 1% on one of 144.", "The structure was relaxed as a metal's, since r²SCAN+U+rVV10 leaves it no gap.", "The remaining notes are on the crystal's structure and ground state.", "The magnetic order is undecided, since the lowest states are too close to rank with confidence.", "The ground state's Fermi level lies about 0.2 eV above a gap of about 1.1 eV, with 1 electron between them for every 12 atoms, and about 0.2 eV below a gap of about 1.5 eV, with 1 hole between them for every 12 atoms.", "The crystal comes out as a metal with its U, which suits insulators: a U favours moments, and an order of charges or orbitals that would open a gap can be missed."]}, "run_times": {"this_property": ["HSE06 single point (12 atoms, 48 k-points, spin-polarised): 74 s on 16 vCPUs (Intel Xeon).", "HSE06 search for a lower state of the electrons (12 atoms, 48 k-points, spin-polarised): 20 min on 16 vCPUs (Intel Xeon).", "HSE06 single point with a search for the band edges (12 atoms, 48 k-points, spin-polarised): 79 s on 16 vCPUs (Intel Xeon).", "HSE06 single point with a search for the band edges, on a denser k-mesh (12 atoms, 144 k-points, spin-polarised): 4.1 min on 16 vCPUs (Intel Xeon).", "Together these used 7.2 vCPU-hours."]}}